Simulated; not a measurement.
{"subject": "InN with Te on 2.78% of the N sites (8.9×10²⁰ cm⁻³)", "series": ["Dopants on 2.78% of the N sites of InN (8.9×10²⁰ cm⁻³)", "Te on N in InN"], "host": {"name": "InN", "space_group": "P6_3mc", "conventional_vectors_ang": {"a": [1.774, 3.072, 0.0], "b": [1.774, -3.072, 0.0], "c": [0.0, 0.0, -5.722]}, "about": "Its lattice was relaxed beforehand in our DFT code, with r²SCAN.", "conduction_edge_at": "Γ", "valence_edge_at": "Γ"}, "cell": {"about": "One neutral dopant in a periodic cell with the undoped lattice, so the dopants form an ordered array, all of them substitutional, with no pairs, clusters or compensating defects. It doesn't show whether so much can be dissolved, or how much of it would be active in a real sample. In particular, one neutral dopant can't form a negative DX centre by taking another's electron.", "formula": "In36N35Te", "nearest_dopants_apart_ang": 10.6, "vectors_ang": [[5.321, -9.217, 0.0], [-5.321, -9.217, 0.0], [0.0, 0.0, -11.444]]}, "structure": {"method": "r²SCAN in VASP 6.6.1 (our patched build), on a k-mesh of 3×3×3, through Γ, with our own optimiser. PBEsol first relaxed 6 starts with no symmetry in a cell of 72 atoms: the dopant on its site, with its neighbours moved out or in, with a bond broken in either of two ways, and shaken. r²SCAN then relaxed the lowest few there, each with the symmetry that it nearly had, and the best once more with no symmetry and a bond stretched. A form with less symmetry is taken only if it's lower by about 0.03 eV. In r²SCAN, a dopant whose valence differs from the replaced atom's began with a moment, and unless one is given lost it, or was lower without it. A hybrid's own relaxation, which wasn't run, might trap a carrier that this leaves free.", "site": "N site, beside 4 In", "point_group": "3m", "keeps_the_site's_symmetry": true, "dopant's_move_ang": 0.15, "bonds_ang": ["In 2.660", "In 2.660", "In 2.660", "In 2.709"], "the_replaced_atom's_bonds_ang": ["In 2.161", "In 2.161", "In 2.161", "In 2.171"], "atoms_near_the_dopant_ang": ["Te 0.000 0.000 0.000", "In 0.000 2.449 1.038", "In -2.121 -1.224 1.038", "In 2.121 -1.224 1.038", "In 0.000 0.000 -2.709", "N 0.000 2.126 -2.859", "N -1.841 -1.063 -2.859", "N 1.841 -1.063 -2.859", "N -1.791 -3.118 0.134", "N 1.805 3.111 0.134", "N 1.791 -3.118 0.134", "N 3.596 0.008 0.134", "N -1.805 3.111 0.134", "N -3.596 0.008 0.134", "In 0.000 0.000 3.701", "N 0.000 2.096 3.143", "N -1.815 -1.048 3.143", "N 1.815 -1.048 3.143", "In -1.775 -3.056 -2.038", "In 1.759 3.065 -2.038", "In 1.775 -3.056 -2.038", "In 3.534 -0.009 -2.038", "In -1.759 3.065 -2.038", "In -3.534 -0.009 -2.038", "In 0.000 -4.100 0.833", "In 3.550 2.050 0.833", "In -3.550 2.050 0.833"]}, "lattice_strain": {"method": "r²SCAN in VASP 6.6.1 (our patched build): the doped cell's stress, less the undoped cell's and corrected for the plane waves' cutoff and the forces left on its atoms, over the host's stiffness. This is the strain that would free the cell, to first order, averaged over the dopant's orientations. It includes the free carriers' own effect. The bands below are at the undoped lattice, and the gap's further change is the undoped host's under this strain, in r²SCAN.", "known_error": "Against measured lattices, for 17 dopants in Si, Ge, diamond, GaAs, GaSb and two oxides, the median error in the strain over the dopants' density was 0.25 Å³, or 9%, with every sign right, which passed our check. In those oxides, Nb's in SrTiO₃ was 1% too large, and Sn's in In₂O₃ 37% too small. It has no layered host.", "mean_linear_strain_percent": 0.862, "by_axis_percent": {"across c": 0.797, "along c": 0.993}, "linear_strain_over_the_dopants'_density_ang3": 9.68}, "bands": {"method": "Each method is a self-consistent run in VASP 6.6.1 (our patched build) on the structure above, with a Gaussian smearing of 0.08 eV and no spin–orbit coupling. Our own script unfolds its orbitals by projecting them on the host's Bloch states. A doped cell's band edge is where most of the weight of the host's edge state has gone, so the dopant's own states may lie in the gap beyond it. Where the dopant splits degenerate states, an edge or valley is the mean of those that fold onto one k-point of the cell. Changes are from the same cell with no dopant, and an edge's own shift is against the mean potential at the cores of the host's atoms beyond the dopant's neighbours. A share on an atom is that of the weight within all the atoms' spheres. Carriers count as free where over half of their orbital (or 35%, if that gives a whole number of them) lies on the host's few states nearest the edge, or nearly all on its nearest dozen, and the edge itself holds some. Two filled orbitals that share one such state evenly count as one. The plane waves reach 430 eV, with the PAW files In_d_GW, N_GW and Te_GW. The undoped host's Fermi surface for that many carriers comes from fine k-meshes of its primitive cell, in the same method, at 0 K, and gives the rigid bands' values. The unfolded band's shift and slope at one pair of k-points then give the values with the dopant, and those with the same carriers in a uniform background in its place. Those points lie away from the array's Bragg planes, on HSE06's surface for the nearest of 0.5, 1, 2 or 3 carriers in the cell. An ordered array also slows an orbital just by mixing in the host's states that it folds nearby, as a random alloy wouldn't. So the slope is divided by that which the same mixture of up to 14 of the nearest would have in the rigid bands. The Fermi level and the edges keep the array's repulsion between those states, except among nearly level ones, whose mean is taken. The optical mass is ne²/ε₀ωp², with ωp unscreened, so a measured plasma edge lies lower by about √ε∞. It has no enhancement by phonons. None of these functionals has the carriers' dynamical screening, which narrows a real doped crystal's gap, and only the hybrid has part of their exchange. The absorption edge is the lowest vertical transition that the carriers don't block, whether or not it's allowed, with no excitons or band tails. The band that holds no carriers is taken to shift as its edge does. The array folds host states near the conduction edge onto each other, and the dopant's self-consistent potential mixes them. The scattering potential is the root-mean-square matrix element between those that first become nearly level, about 1.44 eV from the edge and 0.55 Å⁻¹ apart, times the cell's volume. Where a second band is nearly level at the same wavevector, the mean includes the element with it too, which may be zero by symmetry. In the Born approximation the rate of scattering between them goes as its square. It isn't a mobility, and says nothing of scattering between other states. It's left out where the dopant mixes them strongly with further levels.", "known_error": "The masses missed our check against measured plasma energies: for 10 pairs of host and dopant, HSE06's median error was 32%, and the meta-GGAs' 19 to 34%. In HSE06, Mo in In₂O₃ got no mass, and counts as a miss. P in Ge was within 1%, Sn in In₂O₃ about 10% too light, C in GaAs 45% too heavy, and Nb in SrTiO₃ 65% too light. Two labs' masses for Al in ZnO themselves differ by a factor of 1.8. The rise of the absorption edge, or of the Fermi level over the valence edge, missed our check: for 10 donors in oxides and GaN, HSE06's was always above the measured one, by a median of 0.24 eV, or 82%, and the meta-GGAs' by 0.23 to 0.29 eV. It had the right order in 39 of the 41 pairs of one lab's samples that differ by over 0.05 eV. The gap's narrowing by carriers missed our check: for Si in β-Ga₂O₃ and Zn in GaAs, HSE06 gave only about 12% of that inferred from measurements, and the meta-GGAs about 5%. In our tests on F in ZnO and Al in Si, a cutoff of 620 eV with finer grids moved the meta-GGAs' change of gap, Fermi level and mass by at most 1%. For Al in 54 atoms of Si, a finer k-mesh moved HSE06's by 3%, 1% and under 1%. The array's shape matters. For 147 dopants in two shapes of cell, scaled to one concentration, r²SCAN's change of gap differed by a median of 0.012 eV (28% of it), and for one in ten by over 0.04 eV, or more than its own size. Between two shapes of cell, for 120 donors and acceptors in r²SCAN, the dopant's effect on the Fermi level differed by a median of 0.006 eV (2% of its depth), and for one in ten by over 0.04 eV (9%). Its effect on the mass differed by under 4% of the mass for nine in ten.", "HSE06, a screened hybrid": {"k_mesh": "2×2×2, shifted off Γ", "spin": "It was run without spin.", "outcome": "Each dopant gives 1 free electron to the host's conduction band, or 8.9×10²⁰ cm⁻³.", "undoped_gap_eV": 0.66, "gap_change_eV": -0.097, "conduction_edge": {"shift_eV": -0.074, "weight_kept_percent": 96, "on_the_dopant_percent": 1.1}, "valence_edge": {"shift_eV": 0.023, "weight_kept_percent": 88, "on_the_dopant_percent": 8.7}, "free_electrons": {"with_the_dopant": {"fermi_level_above_the_conduction_edge_eV": 1.573, "fermi_level_above_the_valence_edge_eV": 2.136, "absorption_edge's_rise_eV": 1.643, "optical_mass_in_electron_masses": 0.381, "unscreened_plasma_energy_eV": 1.8}, "undoped_in_a_uniform_background": {"gap_change_eV": -0.088, "fermi_level_above_the_conduction_edge_eV": 1.596, "absorption_edge's_rise_eV": 1.675, "optical_mass_in_electron_masses": 0.38, "unscreened_plasma_energy_eV": 1.8}, "undoped_with_rigid_bands": {"fermi_level_above_the_conduction_edge_eV": 1.563, "absorption_edge's_rise_eV": 1.73, "optical_mass_in_electron_masses": 0.383, "optical_mass_by_axis": {"across c": 0.395, "along c": 0.36}, "unscreened_plasma_energy_eV": 1.79, "states_at_the_fermi_level_per_eV_cm3": 1.5e+21}}, "band_at_the_fermi_surface": {"slope_over_the_undoped_band's": 1.01, "with_only_the_seven_nearest_put_down_to_the_array": 1.0, "with_the_array's_own_slowing": 0.99, "weight_kept_percent": 94, "on_the_dopant_percent": 1.4, "mostly_in_its_shell": "p", "on_the_replaced_atom_when_undoped_percent": 1.7}, "scattering_potential_for_electrons_eV_ang3": 61.0}, "r²SCAN, a meta-GGA": {"k_mesh": "4×4×4, shifted off Γ", "spin": "It was run without spin.", "outcome": "Each dopant gives 1 free electron to the host's conduction band, or 8.9×10²⁰ cm⁻³.", "undoped_gap_eV": 0.069, "conduction_edge": {"note": "It isn't well defined, since this method nearly closes the host's gap, so that it mixes with a valence state of the same symmetry."}, "valence_edge": {"shift_eV": 0.016, "weight_kept_percent": 90, "on_the_dopant_percent": 6.7}, "free_electrons": {"with_the_dopant": {"fermi_level_above_the_valence_edge_eV": 1.615, "absorption_edge's_rise_eV": 1.703, "optical_mass_in_electron_masses": 0.427, "unscreened_plasma_energy_eV": 1.7}, "undoped_in_a_uniform_background": {"fermi_level_above_the_conduction_edge_eV": 1.585, "absorption_edge's_rise_eV": 1.725, "optical_mass_in_electron_masses": 0.427, "unscreened_plasma_energy_eV": 1.7}, "undoped_with_rigid_bands": {"fermi_level_above_the_conduction_edge_eV": 1.582, "absorption_edge's_rise_eV": 1.738, "optical_mass_in_electron_masses": 0.426, "optical_mass_by_axis": {"across c": 0.439, "along c": 0.401}, "unscreened_plasma_energy_eV": 1.7, "states_at_the_fermi_level_per_eV_cm3": 1.7e+21}, "rigid_bands'_change_with_spin_orbit_coupling": {"fermi_level's_depth_eV": -0.002, "optical_mass_percent": 0}}, "band_at_the_fermi_surface": {"slope_over_the_undoped_band's": 1.0, "with_only_the_seven_nearest_put_down_to_the_array": 0.99, "with_the_array's_own_slowing": 0.98, "weight_kept_percent": 94, "on_the_dopant_percent": 1.3, "mostly_in_its_shell": "p", "on_the_replaced_atom_when_undoped_percent": 1.7}}, "TASK, a meta-GGA made for band gaps": {"k_mesh": "4×4×4, shifted off Γ", "spin": "It was run without spin.", "outcome": "Each dopant gives 1 free electron to the host's conduction band, or 8.9×10²⁰ cm⁻³.", "undoped_gap_eV": 0.585, "gap_change_eV": -0.047, "conduction_edge": {"shift_eV": -0.033, "weight_kept_percent": 96, "on_the_dopant_percent": 1.0}, "valence_edge": {"shift_eV": 0.014, "weight_kept_percent": 91, "on_the_dopant_percent": 5.9}, "free_electrons": {"with_the_dopant": {"fermi_level_above_the_conduction_edge_eV": 1.522, "fermi_level_above_the_valence_edge_eV": 2.06, "absorption_edge's_rise_eV": 1.635, "optical_mass_in_electron_masses": 0.392, "unscreened_plasma_energy_eV": 1.77}, "undoped_in_a_uniform_background": {"gap_change_eV": -0.047, "fermi_level_above_the_conduction_edge_eV": 1.546, "absorption_edge's_rise_eV": 1.66, "optical_mass_in_electron_masses": 0.39, "unscreened_plasma_energy_eV": 1.77}, "undoped_with_rigid_bands": {"fermi_level_above_the_conduction_edge_eV": 1.53, "absorption_edge's_rise_eV": 1.69, "optical_mass_in_electron_masses": 0.39, "optical_mass_by_axis": {"across c": 0.403, "along c": 0.366}, "unscreened_plasma_energy_eV": 1.77, "states_at_the_fermi_level_per_eV_cm3": 1.5e+21}}, "band_at_the_fermi_surface": {"slope_over_the_undoped_band's": 1.0, "with_only_the_seven_nearest_put_down_to_the_array": 0.99, "with_the_array's_own_slowing": 0.98, "weight_kept_percent": 94, "on_the_dopant_percent": 1.3, "mostly_in_its_shell": "p", "on_the_replaced_atom_when_undoped_percent": 1.7}, "scattering_potential_for_electrons_eV_ang3": 63.0}, "LAK, a meta-GGA made for gaps and bonding": {"k_mesh": "4×4×4, shifted off Γ", "spin": "It was run without spin.", "outcome": "Each dopant gives 1 free electron to the host's conduction band, or 8.9×10²⁰ cm⁻³.", "undoped_gap_eV": 0.349, "gap_change_eV": -0.016, "conduction_edge": {"shift_eV": -0.001, "weight_kept_percent": 96, "on_the_dopant_percent": 1.0}, "valence_edge": {"shift_eV": 0.015, "weight_kept_percent": 91, "on_the_dopant_percent": 6.3}, "free_electrons": {"with_the_dopant": {"fermi_level_above_the_conduction_edge_eV": 1.5, "fermi_level_above_the_valence_edge_eV": 1.833, "absorption_edge's_rise_eV": 1.636, "optical_mass_in_electron_masses": 0.414, "unscreened_plasma_energy_eV": 1.72}, "undoped_in_a_uniform_background": {"gap_change_eV": -0.018, "fermi_level_above_the_conduction_edge_eV": 1.523, "absorption_edge's_rise_eV": 1.658, "optical_mass_in_electron_masses": 0.413, "unscreened_plasma_energy_eV": 1.72}, "undoped_with_rigid_bands": {"fermi_level_above_the_conduction_edge_eV": 1.516, "absorption_edge's_rise_eV": 1.668, "optical_mass_in_electron_masses": 0.413, "optical_mass_by_axis": {"across c": 0.425, "along c": 0.391}, "unscreened_plasma_energy_eV": 1.72, "states_at_the_fermi_level_per_eV_cm3": 1.6e+21}}, "band_at_the_fermi_surface": {"slope_over_the_undoped_band's": 1.0, "with_only_the_seven_nearest_put_down_to_the_array": 0.99, "with_the_array's_own_slowing": 0.98, "weight_kept_percent": 94, "on_the_dopant_percent": 1.2, "mostly_in_its_shell": "p", "on_the_replaced_atom_when_undoped_percent": 1.6}, "scattering_potential_for_electrons_eV_ang3": 52.0}, "agreement": "The methods agree on the number of free carriers. At the undoped lattice the gap narrows in HSE06, TASK and LAK. Against the rigid bands', the optical mass changes by no more than 8% in HSE06, r²SCAN, TASK and LAK."}, "run_times": ["PBEsol relaxation of a doped cell in VASP, 6 runs (72 atoms): 541 to 781 s each on 8 vCPUs (AMD EPYC).", "r²SCAN relaxation of a doped cell in VASP, 2 runs (72 atoms): 3,729 to 5,851 s each on 32 vCPUs (AMD EPYC).", "r²SCAN bands of the doped cell in VASP (72 atoms): 1,555 s on 32 vCPUs (Intel Xeon).", "r²SCAN stress of the doped cell in VASP (72 atoms): 1,572 s on 32 vCPUs (Intel Xeon).", "r²SCAN stress of the undoped cell in VASP (72 atoms): 1,337 s on 32 vCPUs (Intel Xeon).", "r²SCAN bands of the undoped cell in VASP (72 atoms): 883 s on 32 vCPUs (AMD EPYC).", "r²SCAN bands of the undoped cell with carriers in a uniform background in VASP (72 atoms): 2,046 s on 32 vCPUs (Intel Xeon).", "TASK bands of the doped cell in VASP (72 atoms): 1,250 s on 32 vCPUs (AMD EPYC).", "TASK bands of the undoped cell in VASP (72 atoms): 751 s on 32 vCPUs (AMD EPYC).", "TASK bands of the undoped cell with carriers in a uniform background in VASP (72 atoms): 1,381 s on 32 vCPUs (AMD EPYC).", "LAK bands of the doped cell in VASP (72 atoms): 1,503 s on 32 vCPUs (Intel Xeon).", "LAK bands of the undoped cell in VASP (72 atoms): 1,114 s on 32 vCPUs (AMD EPYC).", "LAK bands of the undoped cell with carriers in a uniform background in VASP (72 atoms): 756 s on 32 vCPUs (Intel Xeon).", "HSE06 bands of the doped cell in VASP (72 atoms): 9,625 s on 32 vCPUs (AMD EPYC).", "HSE06 bands of the undoped cell in VASP (72 atoms): 12,680 s on 32 vCPUs (Intel Xeon).", "HSE06 bands of the undoped cell with carriers in a uniform background in VASP (72 atoms): 7,656 s on 32 vCPUs (Intel Xeon)."]}